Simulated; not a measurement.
{"formula": "Tb3Pd7P4", "space_group": "C2/m", "property": "electric field gradients and quadrupole couplings", "method": {"name": "r²SCAN", "program": "our DFT code", "known_error": "In our tests on 74 crystals, 83 quadrupole couplings of various elements lay typically 10% from the measured ones, and within 25% four times in five, though small ones can be far off."}, "notes": ["The gradients are for atoms at rest. Vzz is the tensor's principal value of largest size. A site's number counts its element's sites in the structure's order.", "In our tests on five metals of lanthanides with 4f in the core, each relaxed in both codes, our DFT code's and VASP's gradients at atoms other than the lanthanide and Pt differed by up to a quarter, and small ones and their asymmetries by more.", "The remaining notes are on the crystal's structure and ground state.", "Tb is calculated as trivalent, with its 4f electrons held in the core, so their moment and levels are left out. Its PAW file is pslibrary's, regenerated with an added f projector that was set by agreement with VASP."], "structure": {"cell": {"a": 15.342, "b": 3.994, "c": 9.37, "beta": 125.7}, "sites": [["Tb", "2a", 0, 0, 0], ["Tb", "4i", 0.3197, 0, 0.3236], ["Pd", "2c", 0, 0, 0.5], ["Pd", "4i", 0.1671, 0, 0.4193], ["Pd", "4i", 0.3044, 0, 0.9698], ["Pd", "4i", 0.4906, 0, 0.7161], ["P", "4i", 0.1057, 0, 0.8193], ["P", "4i", 0.3412, 0, 0.7466]], "relaxed_in": "r²SCAN", "starting_structure": "a calculated one from the Materials Project"}, "values": {"sites": {"Tb1": {"Vzz_1e21_V_per_m2": null}, "Tb2": {"Vzz_1e21_V_per_m2": null}, "Pd1": {"Vzz_1e21_V_per_m2": null}, "Pd2": {"Vzz_1e21_V_per_m2": null}, "Pd3": {"Vzz_1e21_V_per_m2": null}, "Pd4": {"Vzz_1e21_V_per_m2": null}, "P1": {"Vzz_1e21_V_per_m2": -4.03, "asymmetry": 0.48, "Vzz_axis": "at 43° to its shortest bond (to Pd)"}, "P2": {"Vzz_1e21_V_per_m2": 3.26, "asymmetry": 0.15, "Vzz_axis": "at 16° to its shortest bond (to Pd)"}}}, "ground_state": {"method": "r²SCAN", "program": "our DFT code", "energy_above_hull_meV_per_atom": 1, "magnetic_order_without_4f_moments": "none"}, "notes_on_the_results": {"notes": ["In 10²¹ V/m², Vzz comes out as −6.75 (asymmetry 0.49) at Tb1 and +4.7 (asymmetry 0.46) at Tb2. That isn't given as a value, since the 4f electrons are frozen as a round shell, which leaves out their own gradient.", "In 10²¹ V/m², Vzz comes out as −7.89 (asymmetry 0.16) at Pd1, +4.16 (asymmetry 0.25) at Pd2, −2.89 (asymmetry 0.43) at Pd3 and −4.03 (asymmetry 0.73) at Pd4. That isn't given as a value, since it's what is left of large parts that cancel, on which our codes have disagreed.", "By Löwdin's projections, P1's p orbital along the axis of Vzz holds 1.32 electrons, and the two across it 1.23 each on average; P2's p orbital along the axis of Vzz holds 1.25 electrons, and the two across it 1.32 each on average. These counts move charge from anions to cations, so they compare only between sites with like neighbours, and to about 0.03 electron. In our tests an imbalance of under 0.2 electron followed the gradient poorly."]}, "run_times": {"this_property": ["Our DFT code, r²SCAN single point with electric field gradients, 2 runs (14 atoms): 18 s (432 k-points) and 34 s (882 k-points) on 16 vCPUs (AMD EPYC).", "Our DFT code, r²SCAN single point (14 atoms, 432 k-points): 27 s on 16 vCPUs (AMD EPYC).", "Together these used 21 vCPU-minutes."]}}